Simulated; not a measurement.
{"series": "Responses to fields and strains: ZrO2 with n La on cation sites, n Sc on cation sites and n anion vacancies, in a cell of 32 formula units, stress-free", "what_changes": "the number n", "about": "These values are gathered from the members' own records, and the series may have further members that aren't given here. A pair of members is compared in the methods that have both. The methods disagree on it if two put it in opposite orders, each by more than any stated margin, and it's otherwise too close to tell if one is within that margin. Signs are counted likewise. A percentage is null where the mean size is within the margin. Agreement between methods doesn't show that they're right.", "quantities": [{"quantity": "the polar phase's mean static permittivity", "methods_and_checks": ["DFT, for one domain at 0 K, from structures that the learned potential PET-MAD proposed. Each functional has its own relaxations. Against measurements, the static permittivity of stress-free cells in r²SCAN+rVV10 had errors of −31 to +145% (8 values) in HfO2 and its alloys and −11 to +27% (6 values) in ZrO2 and its alloys."], "members": [{"member": "n = 0 (Zr32O64)", "r²SCAN+rVV10": 25.0, "r²SCAN": 25.8, "PBEsol": 26.4, "LDA": 24.5, "HSE06": 24.8}, {"member": "n = 1 (Zr30LaScO63)", "r²SCAN+rVV10": 25.5, "r²SCAN": 26.4, "PBEsol": 26.9, "LDA": 25.1, "HSE06": 25.4}, {"member": "n = 2 (Zr28La2Sc2O62)", "note": "Its own record lists a doubt. Of two searches for the stress-free polar phase, before any neutral vacancy was added, the less distorted cell was kept, which lay 11% of the way to another phase or variant. The other, at 34%, was 7 meV per formula unit lower in r²SCAN+rVV10.", "r²SCAN+rVV10": 26.1, "r²SCAN": 26.9, "PBEsol": 27.4, "LDA": 26.3, "HSE06": 25.9}], "agreement": {"margin": 0.3, "all methods": {"on_each_member's_sign": {"agree": 3, "disagree": 0}, "on_each_pair's_order": {"agree": 3, "disagree": 0}}, "r²SCAN against r²SCAN+rVV10": {"on_each_member's_sign": {"agree": 3, "disagree": 0}, "on_each_pair's_order": {"agree": 3, "disagree": 0}, "mean_difference": 0.833, "mean_absolute_difference_as_percent_of_the_mean_size": 3.3, "mean_absolute_difference_in_changes_between_members_as_percent_of_their_mean_size": 9.1}, "PBEsol against r²SCAN+rVV10": {"on_each_member's_sign": {"agree": 3, "disagree": 0}, "on_each_pair's_order": {"agree": 3, "disagree": 0}, "mean_difference": 1.37, "mean_absolute_difference_as_percent_of_the_mean_size": 5.4, "mean_absolute_difference_in_changes_between_members_as_percent_of_their_mean_size": 9.1}, "LDA against r²SCAN+rVV10": {"on_each_member's_sign": {"agree": 3, "disagree": 0}, "on_each_pair's_order": {"agree": 3, "disagree": 0}, "mean_difference": -0.233, "mean_absolute_difference_as_percent_of_the_mean_size": 1.4, "mean_absolute_difference_in_changes_between_members_as_percent_of_their_mean_size": 63.6}, "HSE06 against r²SCAN+rVV10": {"on_each_member's_sign": {"agree": 3, "disagree": 0}, "on_each_pair's_order": {"agree": 3, "disagree": 0}, "mean_difference": -0.167, "mean_absolute_difference_as_percent_of_the_mean_size": 0.7, "mean_absolute_difference_in_changes_between_members_as_percent_of_their_mean_size": 9.1}}}, {"quantity": "the polar phase's e33, in C/m²", "methods_and_checks": ["DFT, for one domain at 0 K, from structures that the learned potential PET-MAD proposed. Each functional has its own relaxations. Signs are for an axis along the polarisation, as counted from the fluorite structure. This quantity wasn't checked against measurements in HfO2 or ZrO2."], "members": [{"member": "n = 0 (Zr32O64)", "r²SCAN+rVV10": -1.66, "r²SCAN": -1.48, "PBEsol": -1.56, "LDA": -1.78, "HSE06": -1.41}, {"member": "n = 1 (Zr30LaScO63)", "r²SCAN+rVV10": -1.65, "PBEsol": -1.54, "LDA": -1.79, "HSE06": -1.37}, {"member": "n = 2 (Zr28La2Sc2O62)", "note": "Its own record lists a doubt. Of two searches for the stress-free polar phase, before any neutral vacancy was added, the less distorted cell was kept, which lay 11% of the way to another phase or variant. The other, at 34%, was 7 meV per formula unit lower in r²SCAN+rVV10.", "r²SCAN": -1.26, "PBEsol": -1.28, "LDA": -1.5, "HSE06": -1.18}]}, {"quantity": "the polar phase's d33 with its plane clamped, in pm/V", "methods_and_checks": ["DFT, for one domain at 0 K, from structures that the learned potential PET-MAD proposed. Each functional has its own relaxations. Signs are for an axis along the polarisation, as counted from the fluorite structure. This quantity wasn't checked against measurements in HfO2 or ZrO2."], "members": [{"member": "n = 0 (Zr32O64)", "r²SCAN+rVV10": -4.43, "r²SCAN": -3.9, "PBEsol": -4.29, "LDA": -4.76, "HSE06": -3.56}, {"member": "n = 1 (Zr30LaScO63)", "r²SCAN+rVV10": -4.6, "r²SCAN": -3.98, "PBEsol": -4.4, "LDA": -4.97, "HSE06": -3.61}, {"member": "n = 2 (Zr28La2Sc2O62)", "note": "Its own record lists a doubt. Of two searches for the stress-free polar phase, before any neutral vacancy was added, the less distorted cell was kept, which lay 11% of the way to another phase or variant. The other, at 34%, was 7 meV per formula unit lower in r²SCAN+rVV10.", "r²SCAN": -3.59, "PBEsol": -3.76, "LDA": -4.19, "HSE06": -3.26}]}, {"quantity": "the tetragonal phase's mean static permittivity", "methods_and_checks": ["DFT, for one domain at 0 K, from structures that the learned potential PET-MAD proposed. Each functional has its own relaxations. Against measurements, the static permittivity of stress-free cells in r²SCAN+rVV10 had errors of −31 to +145% (8 values) in HfO2 and its alloys and −11 to +27% (6 values) in ZrO2 and its alloys."], "members": [{"member": "n = 0 (Zr32O64)", "r²SCAN+rVV10": 48.7, "r²SCAN": 56.8, "PBEsol": 51.5, "LDA": 40.2, "HSE06": 52.3}, {"member": "n = 1 (Zr30LaScO63)", "note": "In r²SCAN and HSE06 the tetragonal cell has distorted with the cell's own period, and only 69 to 76% of the Hf and Zr that could have eight bonds keep them. That can halve its permittivity. The other methods are in a less distorted form.", "r²SCAN+rVV10": 46.1, "r²SCAN": 43.1, "PBEsol": 48.9, "LDA": 39.5, "HSE06": 36.7}, {"member": "n = 2 (Zr28La2Sc2O62)", "note": "In every method the tetragonal cell has distorted with the cell's own period, and only 43 to 71% of the Hf and Zr that could have eight bonds keep them. That can halve its permittivity. In r²SCAN+rVV10 the tetragonal cell would deform if it were wholly free, so its permittivity is only that of a held cell. The other methods weren't tested for that. The tetragonal phase's atoms moved further after its cell was relaxed, which leaves a stress of 0.4 GPa in PBEsol.", "PBEsol": 45.8, "LDA": 47.6, "HSE06": 32.4}]}, {"quantity": "the monoclinic phase's mean static permittivity", "methods_and_checks": ["DFT, for one domain at 0 K, from structures that the learned potential PET-MAD proposed. Each functional has its own relaxations. Against measurements, the static permittivity of stress-free cells in r²SCAN+rVV10 had errors of −31 to +145% (8 values) in HfO2 and its alloys and −11 to +27% (6 values) in ZrO2 and its alloys."], "members": [{"member": "n = 0 (Zr32O64)", "r²SCAN+rVV10": 19.8, "r²SCAN": 20.1, "PBEsol": 20.6, "LDA": 19.5, "HSE06": 19.2}, {"member": "n = 1 (Zr30LaScO63)", "r²SCAN+rVV10": 20.1, "r²SCAN": 20.5, "PBEsol": 21.0, "LDA": 19.8, "HSE06": 19.7}, {"member": "n = 2 (Zr28La2Sc2O62)", "r²SCAN+rVV10": 20.7, "r²SCAN": 20.6, "PBEsol": 20.9, "LDA": 20.0, "HSE06": 19.7}], "agreement": {"margin": 0.2, "all methods": {"on_each_member's_sign": {"agree": 3, "disagree": 0}, "on_each_pair's_order": {"agree": 2, "disagree": 0, "too_close_to_tell": 1}}, "r²SCAN against r²SCAN+rVV10": {"on_each_member's_sign": {"agree": 3, "disagree": 0}, "on_each_pair's_order": {"agree": 2, "disagree": 0, "too_close_to_tell": 1}, "mean_difference": 0.2, "mean_absolute_difference_as_percent_of_the_mean_size": 1.3, "mean_absolute_difference_in_changes_between_members_as_percent_of_their_mean_size": 55.6}, "PBEsol against r²SCAN+rVV10": {"on_each_member's_sign": {"agree": 3, "disagree": 0}, "on_each_pair's_order": {"agree": 2, "disagree": 0, "too_close_to_tell": 1}, "mean_difference": 0.633, "mean_absolute_difference_as_percent_of_the_mean_size": 3.1, "mean_absolute_difference_in_changes_between_members_as_percent_of_their_mean_size": 77.8}, "LDA against r²SCAN+rVV10": {"on_each_member's_sign": {"agree": 3, "disagree": 0}, "on_each_pair's_order": {"agree": 2, "disagree": 0, "too_close_to_tell": 1}, "mean_difference": -0.433, "mean_absolute_difference_as_percent_of_the_mean_size": 2.1, "mean_absolute_difference_in_changes_between_members_as_percent_of_their_mean_size": 44.4}, "HSE06 against r²SCAN+rVV10": {"on_each_member's_sign": {"agree": 3, "disagree": 0}, "on_each_pair's_order": {"agree": 2, "disagree": 0, "too_close_to_tell": 1}, "mean_difference": -0.667, "mean_absolute_difference_as_percent_of_the_mean_size": 3.3, "mean_absolute_difference_in_changes_between_members_as_percent_of_their_mean_size": 66.7}}}]}